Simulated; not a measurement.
{"formula": "Mg(HSeO3)2", "space_group": "P2_1/c", "property": "Raman spectrum", "method": {"name": "harmonic modes at Γ, from force constants, Born charges and Raman tensors by perturbation theory in r²SCAN, with Placzek's formula for a powder's areas at 532 nm and 300 K, off resonance", "program": "The DFT code, with our own scripts for the modes, their symmetries and their areas", "known_error": "In our tests on 40 insulators, half of 110 measured Raman lines were met within 1.4%, and nine in ten within 7%; the line of largest area was the one that is measured strongest in 8 of 10 crystals (whose spectra we took from memory), and no efficiency was set against a measured one."}, "notes": ["Strongest means of largest area. Widths aren't calculated, and a narrow line may stand taller.", "Only a few kinds of bond are examined in naming a mode's motion, so it may also stretch others.", "The remaining notes are on the crystal's structure and ground state.", "The gap in r²SCAN is typically 20 to 30% too narrow, by our tests."], "structure": {"cell": {"a": 5.575, "b": 5.26, "c": 10.551, "beta": 120.91}, "sites": [["Mg", "2a", 0, 0, 0], ["H", "4e", 0.2965, 0.0394, 0.5273], ["Se", "4e", 0.3226, 0.6825, 0.3349], ["O", "4e", 0.1747, 0.5751, 0.7203], ["O", "4e", 0.2572, 0.7474, 0.4714], ["O", "4e", 0.314, 0.2166, 0.5675]], "relaxed_in": "r²SCAN", "starting_structure": "a measured one from the Crystallography Open Database"}, "values": {"lines_allowed_by_symmetry": 30, "strongest_line_cm-1": 871, "strongest_line_percent_of_area": 20, "strongest_line_efficiency_1e-9_per_cm_per_sr": 190, "total_efficiency_1e-9_per_cm_per_sr": 970, "lines": [{"frequency_cm-1": 76, "symmetry": "Ag", "area_percent_of_strongest": 54, "kinetic_energy_and_motion": "O 65%, Se 34%"}, {"frequency_cm-1": 77, "symmetry": "Bg", "area_percent_of_strongest": 31, "kinetic_energy_and_motion": "Se 54%, O 46%; shifts HSeO₃ groups"}, {"frequency_cm-1": 88, "symmetry": "Ag", "area_percent_of_strongest": 14, "kinetic_energy_and_motion": "Se 65%, O 35%; shifts HSeO₃ groups"}, {"frequency_cm-1": 109, "symmetry": "Bg", "area_percent_of_strongest": "<1", "kinetic_energy_and_motion": "Se 64%, O 36%; shifts HSeO₃ groups"}, {"frequency_cm-1": 120, "symmetry": "Ag", "area_percent_of_strongest": 20, "kinetic_energy_and_motion": "O 63%, Se 36%; turns HSeO₃ groups"}, {"frequency_cm-1": 139, "symmetry": "Bg", "area_percent_of_strongest": "<1", "kinetic_energy_and_motion": "Se 60%, O 39%; shifts HSeO₃ groups"}, {"frequency_cm-1": 160, "symmetry": "Ag", "area_percent_of_strongest": 5, "kinetic_energy_and_motion": "Se 67%, O 33%; shifts HSeO₃ groups"}, {"frequency_cm-1": 169, "symmetry": "Bg", "area_percent_of_strongest": 9, "kinetic_energy_and_motion": "O 70%, Se 29%; turns HSeO₃ groups"}, {"frequency_cm-1": 227, "symmetry": "Bg", "area_percent_of_strongest": 3, "kinetic_energy_and_motion": "O 89%; turns HSeO₃ groups"}, {"frequency_cm-1": 229, "symmetry": "Ag", "area_percent_of_strongest": 8, "kinetic_energy_and_motion": "O 78%, Se 22%; turns HSeO₃ groups"}, {"frequency_cm-1": 258, "symmetry": "Ag", "area_percent_of_strongest": 6, "kinetic_energy_and_motion": "O 95%; turns HSeO₃ groups"}, {"frequency_cm-1": 273, "symmetry": "Bg", "area_percent_of_strongest": 6, "kinetic_energy_and_motion": "O 93%; turns HSeO₃ groups"}, {"frequency_cm-1": 345, "symmetry": "Ag", "area_percent_of_strongest": 9, "kinetic_energy_and_motion": "O 90%; bends HSeO₃ groups"}, {"frequency_cm-1": 350, "symmetry": "Bg", "area_percent_of_strongest": 10, "kinetic_energy_and_motion": "O 90%; bends HSeO₃ groups"}, {"frequency_cm-1": 378, "symmetry": "Ag", "area_percent_of_strongest": 13, "kinetic_energy_and_motion": "O 92%; bends HSeO₃ groups"}, {"frequency_cm-1": 386, "symmetry": "Bg", "area_percent_of_strongest": 11, "kinetic_energy_and_motion": "O 84%; bends HSeO₃ groups"}, {"frequency_cm-1": 475, "symmetry": "Ag", "area_percent_of_strongest": 15, "kinetic_energy_and_motion": "O 82%; bends HSeO₃ groups"}, {"frequency_cm-1": 481, "symmetry": "Bg", "area_percent_of_strongest": 5, "kinetic_energy_and_motion": "O 85%; bends HSeO₃ groups"}, {"frequency_cm-1": 575, "symmetry": "Ag", "area_percent_of_strongest": 44, "kinetic_energy_and_motion": "O 80%, Se 17%; stretches Se–O"}, {"frequency_cm-1": 586, "symmetry": "Bg", "area_percent_of_strongest": 7, "kinetic_energy_and_motion": "O 79%, Se 17%; stretches Se–O"}, {"frequency_cm-1": 745, "symmetry": "Ag", "area_percent_of_strongest": 46, "kinetic_energy_and_motion": "O 76%, Se 17%; stretches Se–O"}, {"frequency_cm-1": 774, "symmetry": "Bg", "area_percent_of_strongest": 2, "kinetic_energy_and_motion": "O 74%; stretches Se–O"}, {"frequency_cm-1": 858, "symmetry": "Bg", "area_percent_of_strongest": "<1", "kinetic_energy_and_motion": "H 81%, O 17%; bends HSeO₃ groups"}, {"frequency_cm-1": 858, "symmetry": "Ag", "area_percent_of_strongest": "<1", "kinetic_energy_and_motion": "H 88%; bends HSeO₃ groups"}, {"frequency_cm-1": 871, "symmetry": "Ag", "area_percent_of_strongest": 100, "kinetic_energy_and_motion": "O 88%; stretches Se–O"}, {"frequency_cm-1": 922, "symmetry": "Bg", "area_percent_of_strongest": 15, "kinetic_energy_and_motion": "O 84%; stretches Se–O"}, {"frequency_cm-1": 1292, "symmetry": "Bg", "area_percent_of_strongest": "<1", "kinetic_energy_and_motion": "H 94%; bends HSeO₃ groups"}, {"frequency_cm-1": 1295, "symmetry": "Ag", "area_percent_of_strongest": 4, "kinetic_energy_and_motion": "H 94%; bends HSeO₃ groups"}, {"frequency_cm-1": 2861, "symmetry": "Ag", "area_percent_of_strongest": 40, "kinetic_energy_and_motion": "H 93%; stretches O–H"}, {"frequency_cm-1": 2863, "symmetry": "Bg", "area_percent_of_strongest": 25, "kinetic_energy_and_motion": "H 93%; stretches O–H"}], "optical_modes_by_where_symmetry_allows_them": {"Raman": "15Ag + 15Bg", "infrared": "17Au + 16Bu"}, "mean_electronic_permittivity": 2.92}, "ground_state": {"method": "r²SCAN", "program": "dft", "energy_above_hull_meV_per_atom": 0, "magnetic_order": "none"}, "notes_on_the_results": {"notes": ["In the vibration at 871 cm⁻¹, with the largest move of an atom taken as 0.1 Å, the first-order changes of length include +0.01 to +0.12 Å for Se–O (1.66 to 1.82 Å long, and changing most at 1.66) and −0.08 to −0.01 Å for Mg–O (2.05 to 2.12 Å long, and changing most at 2.05).", "For the three strongest lines, the sites with at least 15% of the kinetic energy are: O1 (80%) in the Ag line at 871 cm⁻¹; O1 (36%), Se (34%) and O3 (23%) in the Ag line at 76 cm⁻¹; O2 (65%) and Se (17%) in the Ag line at 745 cm⁻¹. An element's sites are numbered in the structure's order.", "A separate calculation of its harmonic spectrum, by frozen waves, found no imaginary mode at its own wavevectors."]}, "run_times": {"this_property": ["r²SCAN DFPT Γ-point phonons, permittivity and Born charges with their ground state (22 atoms, 36 k-points, further k-points of its own for the field's response): 35 s on 16 vCPUs (AMD EPYC).", "r²SCAN DFPT Raman tensors and χ⁽²⁾ with their ground state (22 atoms, 18 k-points, 32-point k-mesh for the density and further k-points of its own for the field's response): 63 s on 16 vCPUs (Intel Xeon).", "Together these used 26 vCPU-minutes."]}}